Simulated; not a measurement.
{"formula": "CsSF5", "space_group": "P2_1/m", "property": "Bader charges", "method": {"name": "r²SCAN, with Bader's analysis of the density", "program": "our DFT code", "known_error": "In our tests on over 100 crystals, our DFT code's and VASP's mean charges of an element differed by 0.01 e in the median, and by about 0.3 e at most, in perchlorates, where our DFT code's match a calculation with all the electrons."}, "notes": ["A Bader charge is not an oxidation state: in a salt it's usually smaller, and in an alloy it also counts how the atoms share the space.", "Our own script averages the atoms' charges, and gives any maximum of the density on a bond between two like atoms of a non-metal or metalloid to those atoms.", "The remaining notes are on the crystal's structure and ground state.", "The gap of a halide in r²SCAN is typically 25 to 35% too narrow, by our tests."], "values": {"mean_charges_e": {"Cs": 0.96, "S": 2.39, "F": -0.67}, "mean_basin_volumes_Å3": {"Cs": 36.2, "S": 10.9, "F": 15.6}}, "structure": {"cell": {"a": 5.216, "b": 6.44, "c": 8.11, "beta": 106.37}, "sites": [["Cs", "2e", 0.1769, 0.25, 0.2967], ["S", "2e", 0.3102, 0.25, 0.8122], ["F", "2e", 1.0001, 0.25, 0.7029], ["F", "4f", 0.2212, 0.0643, 0.9362], ["F", "4f", 0.3381, 0.0512, 0.6624]], "relaxed_in": "r²SCAN", "starting_structure": "a calculated one from the Alexandria database"}, "ground_state": {"method": "r²SCAN", "program": "our DFT code", "energy_above_hull_meV_per_atom": 0, "magnetic_order": "none"}, "notes_on_the_results": {"notes": ["The basins leave out 4% of the cell, where the density is under 0.001 electrons per bohr³."]}, "run_times": {"this_property": ["Our DFT code, r²SCAN single point with Bader charges (14 atoms, 144 k-points): 29 s on 4 vCPUs (Intel Xeon)."]}}